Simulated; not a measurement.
{"formula": "Ge", "space_group": "P6_3/mmc", "property": "point defect", "of": {"defect": "interstitial Cu"}, "method": {"name": "DD-RSH-CAM supercell at one k-point, with the atoms held where r²SCAN left them after a search in PBEsol, and corrected for its size", "program": "VASP 6.6.1, with our DFT code for the band gap and the permittivities, and pydefect 0.10.1 for the correction", "known_error": "This sort of defect wasn't checked systematically, but donors' levels deeper than 0.1 eV were 0.4 eV from measured ones on average, and anion vacancies' 0.2 eV."}, "notes": ["Those differ slightly, which adds to the error of any difference between the runs, and can by itself fail a check.", "VASP then ran DD-RSH-CAM on four of the defect's structures and on the perfect cell, with the atoms held. Those are the states that were stable in r²SCAN or might become so, with any other spin that lay lowest in PBEsol but that neither of the two could hold, and the hybrid hasn't tested any other charge. The valence-band top is the perfect cell's highest level, moved by r²SCAN's step from its k-point to the true top, and the gap of 0.5 eV is DD-RSH-CAM's by our DFT code. DD-RSH-CAM's share of exact exchange falls from 100% at short range to 6% at long range, which is the inverse of the crystal's electronic permittivity, and is half way between at 0.4 Å.", "Where Cu has a partly filled d or f shell, its levels are less sure, since its structures and spins come from semilocal functionals, and a hybrid too can misplace such a shell.", "Each charge's spin was chosen at a k-point that splits degenerate levels, and in PBEsol unless another came close there, so a higher one may be the true one. Only the nearest neighbours are listed, so longer bonds may be left out."], "caution": "Some of these results are doubtful; see the notes after them.", "values": {"host_band_gap_eV": 0.51, "stable_charges": [1, 0], "transition_levels": [{"charges": "+1/0", "above_valence_band_eV": null, "below_conduction_band_eV": null}]}, "structure": {"cell": {"a": 4.004, "c": 13.144}, "sites": [["Ge", "4e", 0, 0, 0.0932], ["Ge", "4f", "1/3", "2/3", 0.1559]], "relaxed_in": "r²SCAN", "starting_structure": "a calculated one from the Materials Project"}, "ground_state": {"method": "r²SCAN", "program": "our DFT code", "energy_above_hull_meV_per_atom": 8, "magnetic_order": "none"}, "notes_on_the_results": {"notes": ["Charges from +3 to −1 were calculated, in a supercell of 56 atoms whose images lie 10.6 Å apart. There, at one mean-value k-point, away from Γ, VASP relaxed twelve defect structures with PBEsol, and then, with r²SCAN, the best at each charge that the defect held. A relaxation stops, often at its first step in the second functional, once it is predicted to gain under 4 meV more in the first or 8 meV in the second, and that gain is counted. One that runs out of steps may have up to 50 meV left. The size correction (after Kumagai and Oba) uses a static permittivity of 14.6 to 15.7 by axis, from our DFT code's perturbation theory with r²SCAN. That functional gives this crystal a direct gap of only 0.27 eV, so the permittivity is a rough one, from a coarse k-mesh that avoids the points of high symmetry.", "A carrier is widely spread in the hybrid. In so small a cell its exchange with itself and the size correction then make its level too deep, so that isn't settled.", "As the Fermi level rises through the gap, the defect's charge goes from +1 to 0. (+1/0) isn't settled, and came out 0.45 eV above the valence-band top and 0.06 eV below the conduction-band bottom. No negative state was found to be stable in the gap (though the crossing (0/−1) lies only 0.11 eV inside the conduction band).", "Counting from the valence-band top, the study from r²SCAN's energies, in HSE06's gap of 0.6 eV, has (+1/0) shallow, under 0.01 eV from the conduction-band bottom by a hydrogen-like model.", "At a charge of +1, it has 10 Ge at 2.51 to 2.87 Å. At a charge of 0, with one unpaired electron, it has 12 Ge at 2.60 to 3.14 Å.", "At a charge of 0 a carrier has a wide orbital, which in so small a cell gains up to 0.11 eV too much by exchange with itself, so it may be bound that much less.", "The remaining notes are on the crystal's structure and ground state.", "Another structure of this formula, a measured one (COD 9011999) in space group Fd-3m, lies 7 meV per atom below the crystal.", "In r²SCAN, a gap as narrow as this crystal's is often half the real one, or less."]}, "run_times": {"this_property": ["Our DFT code, r²SCAN DFPT permittivity and Born charges with their ground state (8 atoms, 243 k-points, 1,296-point k-mesh for the density and further k-points of its own for the field's response): 1.7 min on 16 vCPUs (AMD EPYC).", "Our DFT code, RPA@r²SCAN dielectric matrix at one q-point with its ground state (8 atoms, 4 k-points, 761 empty bands, 150 eV screening cutoff): 12 s on 16 vCPUs (AMD EPYC).", "Our DFT code, DD-RSH-CAM single point (8 atoms, 98 k-points): 32 s on 16 vCPUs (AMD EPYC).", "Our DFT code, DD-RSH-CAM's screened stand-in single point with band energies, 2 runs (8 atoms, 98 k-points): 44 s (bands at 1 k-point) and 75 s (bands at 3 k-points) on 16 vCPUs (AMD EPYC).", "Our DFT code, r²SCAN single point (8 atoms, 72 k-points): 5 s on 4 vCPUs (AMD EPYC).", "Our DFT code, HSE06 single point with band energies, 2 runs (8 atoms, 98 k-points): 35 s (bands at 1 k-point) and 49 s (bands at 3 k-points) on 16 vCPUs (AMD EPYC).", "Our DFT code, r²SCAN single point with band energies (8 atoms, 147 k-points, bands at 4 k-points): 6 s on 4 vCPUs (AMD EPYC).", "Our DFT code, r²SCAN DFPT permittivity and Born charges with their ground state (8 atoms, 72 k-points): 4.7 min on 4 vCPUs (AMD EPYC).", "Our DFT code, r²SCAN DFPT Γ-point phonons with their ground state (8 atoms, 72 k-points): 3.4 min on 16 vCPUs (AMD EPYC).", "pydefect, finite-size charge corrections, 14 runs: 2 to 3 s each on 4 vCPUs, summing to 38 s.", "Its runs, timed or not, include those on the perfect crystal, and the semilocal search for the defect's structures."]}}